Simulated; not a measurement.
{"formula": "Mg5Al2Sn", "space_group": "I4/mcm", "property": "plasma frequency and Fermi velocity", "method": {"name": "r²SCAN", "program": "The DFT code and BoltzTraP2 26.3.1", "known_error": "In our tests on 28 metals, its plasma frequencies missed the measured ones by 13% in the median and were mostly too high, most of all in the magnets Fe and FeSn, at 1.7 and 2.6 times the measured."}, "notes": ["BoltzTraP2 interpolated the bands from 2555 irreducible k-points. The sums over the Fermi surface are at 300 K, without spin–orbit coupling. The plasma frequency is Drude's, unscreened. All electrons are taken to have one mean free path λ, which isn't calculated. Correlations that make electrons heavier are left out."], "values": {"plasma_frequency_eV": 5.17, "rms_fermi_velocity_1e5_m_per_s": 6.98, "resistivity_times_mean_free_path_1e-16_ohm_m2": 14.0, "lowest_plasma_frequency_eV": 4.85, "highest_plasma_frequency_eV": 5.32, "resistivity_times_mean_free_path_along_best_axis_1e-16_ohm_m2": 13.0, "resistivity_times_mean_free_path_along_worst_axis_1e-16_ohm_m2": 16.3}, "structure": {"cell": {"a": 7.1, "c": 13.958}, "sites": [["Mg", "4c", 0, 0, 0], ["Mg", "16l", 0.1633, 0.6633, 0.1479], ["Al", "8h", 0.3698, 0.8698, 0], ["Sn", "4a", 0, 0, 0.25]], "relaxed_in": "r²SCAN", "starting_structure": "a calculated one from the Alexandria database"}, "ground_state": {"method": "r²SCAN", "program": "dft", "energy_above_hull_meV_per_atom": 124, "magnetic_order": "none"}, "notes_on_the_results": {"notes": ["The plasma frequency is 5.32 eV in the ab plane and 4.85 along c, with a root mean square of 5.17. On their own k-mesh, these sums have 0.46 states per eV and atom at the Fermi level.", "The resistivity times λ is 13.0 × 10⁻¹⁶ Ω m² in the ab plane and 16.3 along c, with a harmonic mean of 14.0."]}, "run_times": {"this_property": ["r²SCAN single point with band energies, 12 runs (16 atoms, 147 k-points): from 6 s (bands at 66 k-points) to 67 s (bands at 1,278 k-points) on 16 vCPUs, summing to 7.0 min.", "BoltzTraP2, band interpolation and Boltzmann transport, 6 runs (16 atoms, 7 bands): from 8 s (27 irreducible k-points) to 65 s (2,555 irreducible k-points) on 4 vCPUs (AMD EPYC), summing to 1.9 min.", "Together these used 2.0 vCPU-hours."]}}